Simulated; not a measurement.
{"formula": "Sr2Rh4CuSn3", "space_group": "P-4m2", "property": "Mössbauer parameters", "of": {"nucleus": "119Sn"}, "method": {"name": "r²SCAN", "program": "dft", "known_error": "In our tests its isomer shifts missed 27 measured ones by 0.12 mm/s on average, and its splittings were typically a quarter off, and too large for tin(II)."}, "notes": ["The parameters are for atoms at rest. Velocities are for the γ ray of 23.87 keV. The splitting has the sign of eQVzz, for the excited level's tabulated quadrupole moment Q of −132 mb (Stone, IAEA, INDC(NDS)-0833, 2021). A site's number counts its element's sites in the structure's order.", "The isomer shift is against CaSnO₃ or SnO₂, from the density at the nucleus by a straight line that is fitted to the measured shifts of 27 sites. How well it ranks similar crystals hasn't been tested.", "Spin–orbit coupling is left out, which can move the gradients at and beside Sn. In our tests it moved some heavy elements' by next to nothing, and Bi's in Bi₂Se₃ by over half."], "values": {"sites": {"Sn1": {"isomer_shift_mm_per_s": 1.81, "quadrupole_splitting_mm_per_s": 0.35, "Vzz_1e21_V_per_m2": -4.28, "asymmetry": 0, "Vzz_axis": "along c"}, "Sn2": {"isomer_shift_mm_per_s": 1.71, "quadrupole_splitting_mm_per_s": 0.65, "Vzz_1e21_V_per_m2": -7.85, "asymmetry": 0.08, "Vzz_axis": "along c (towards a neighbouring Rh)"}}, "mean_isomer_shift_mm_per_s": 1.74}, "structure": {"cell": {"a": 4.437, "c": 10.742}, "sites": [["Sr", "2g", 0, 0.5, 0.2556], ["Rh", "1a", 0, 0, 0], ["Rh", "1b", 0.5, 0.5, 0], ["Rh", "2g", 0, 0.5, 0.6263], ["Cu", "1c", 0.5, 0.5, 0.5], ["Sn", "1d", 0, 0, 0.5], ["Sn", "2g", 0, 0.5, 0.8709]], "relaxed_in": "r²SCAN", "starting_structure": "a calculated one from the Alexandria database"}, "ground_state": {"method": "r²SCAN", "program": "dft", "energy_above_hull_meV_per_atom": 23, "magnetic_order": "none"}, "notes_on_the_results": {"notes": ["By Löwdin's projections, Sn1's valence shell holds 1.34 s and 2.70 p electrons, of which the p orbital along the axis of Vzz holds 0.93 electrons, and the two across it 0.89 each on average; Sn2's valence shell holds 1.30 s and 2.74 p electrons, of which the p orbital along the axis of Vzz holds 0.95 electrons, and the two across it 0.89 each on average. These counts move charge from anions to cations, so they compare only between sites with like neighbours, and to about 0.03 electron. In our tests an imbalance of under 0.2 electron followed the gradient poorly. In a few test crystals an s electron was worth about +3.6 mm/s of shift, and a p electron −0.4."]}, "run_times": {"this_property": ["r²SCAN single point with electric field gradients (10 atoms, 1,960 k-points): 32 s on 16 vCPUs (AMD EPYC).", "r²SCAN single point with electric field gradients (10 atoms, 864 k-points): 58 s on 4 vCPUs (AMD EPYC).", "r²SCAN single point (10 atoms, 432 k-points): 40 s on 4 vCPUs (AMD EPYC).", "Together these used 15 vCPU-minutes."]}}